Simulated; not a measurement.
{"formula": "TaSe2I2", "space_group": "C2/m", "property": "electric field gradients and quadrupole couplings", "method": {"name": "r²SCAN+rVV10", "program": "dft", "known_error": "In our tests on 74 crystals, 83 quadrupole couplings of various elements lay typically 10% from the measured ones, and within 25% four times in five, though small ones can be far off."}, "notes": ["The gradients are for atoms at rest. Vzz is the tensor's principal value of largest size. A coupling is the size of eQVzz/h, for the isotope's tabulated quadrupole moment Q (Stone, IAEA, INDC(NDS)-0833, 2021). A site's number counts its element's sites in the structure's order.", "Spin–orbit coupling is left out, which can move the gradients at and beside Ta and I. In our tests it moved some heavy elements' by next to nothing, and Bi's in Bi₂Se₃ by over half."], "caution": "The crystal's structure or ground state is in some doubt; see the notes after the results.", "values": {"sites": {"Ta": {"Vzz_1e21_V_per_m2": 18.8, "asymmetry": 0.4, "isotope": "181Ta", "quadrupole_coupling_size_MHz": 1445, "highest_NQR_line_MHz": 304}, "Se1": {"Vzz_1e21_V_per_m2": 40.2, "asymmetry": 0.24}, "Se2": {"Vzz_1e21_V_per_m2": 44.9, "asymmetry": 0.22}, "I": {"Vzz_1e21_V_per_m2": -40.9, "asymmetry": 0.8, "Vzz_axis": "at 89° to its shortest bond (to Ta)", "isotope": "127I", "quadrupole_coupling_size_MHz": 680, "highest_NQR_line_MHz": 186}}}, "structure": {"cell": {"a": 7.151, "b": 12.007, "c": 7.459, "beta": 110.01}, "sites": [["Ta", "4g", 0, 0.1204, 0], ["Se", "4i", 0.1273, 0, 0.3138], ["Se", "4i", 0.3232, 0, 0.1249], ["I", "8j", 0.2342, 0.2044, 0.7652]], "relaxed_in": "r²SCAN+rVV10", "starting_structure": "a guess, made by putting other elements into another crystal's structure, and relaxing or resizing it with learned potentials"}, "ground_state": {"method": "r²SCAN+rVV10", "program": "dft", "energy_above_hull_meV_per_atom": 33, "magnetic_order": "none"}, "notes_on_the_results": {"notes": ["By Löwdin's projections, I's p orbital along the axis of Vzz holds 1.92 electrons, and the two across it 1.66 each on average. These counts move charge from anions to cations, so they compare only between sites with like neighbours, and to about 0.03 electron. In our tests such counts followed large changes of a gradient, but not always those of about 10%.", "The remaining notes are on the crystal's structure and ground state.", "At its size, the gap in r²SCAN+rVV10 is typically 20 to 40% too narrow, by our tests, and can be under half the real one."]}, "run_times": {"this_property": ["r²SCAN+rVV10 single point with electric field gradients (10 atoms, 135 k-points): 15 s on 16 vCPUs (Intel Xeon).", "r²SCAN+rVV10 single point (10 atoms, 135 k-points): 15 s on 16 vCPUs (Intel Xeon).", "Together these used 8.0 vCPU-minutes."]}}